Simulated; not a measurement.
{"formula": "MgTi2Pt3", "space_group": "P4/mmm", "property": "electric field gradients and quadrupole couplings", "method": {"name": "r²SCAN", "program": "dft", "known_error": "These runs use the DFT code's usual PAW data, as the ground state did."}, "notes": ["The gradients are for atoms at rest. Vzz is the tensor's principal value of largest size. A coupling is the size of eQVzz/h, for the isotope's tabulated quadrupole moment Q (Stone, IAEA, INDC(NDS)-0833, 2021). A site's number counts its element's sites in the structure's order.", "Spin–orbit coupling is left out, which can move the gradients at and beside Pt. In our tests it moved some heavy elements' by next to nothing, and Bi's in Bi₂Se₃ by over half.", "The gradients are those of the magnetic state, whose order, uneven filling of the orbitals or slight distortion can give a site a gradient or an asymmetry that the structure's symmetry forbids. Where it makes a site's atoms differ, the largest is given. An NQR line leaves out the hyperfine field of that order, which would split it.", "The remaining notes are on the crystal's structure and ground state.", "r²SCAN can give a metal moments that are too large, or that the real one lacks, and can choose the wrong order."], "caution": "Some of these results are doubtful; see the notes after them.", "values": {"sites": {"Mg": {"Vzz_1e21_V_per_m2": -0.11, "asymmetry": 0.0, "isotope": "25Mg", "quadrupole_coupling_size_MHz": 0.548, "highest_NQR_line_MHz": 0.165}, "Ti": {"Vzz_1e21_V_per_m2": 0.24, "asymmetry": 0.0, "isotope": "49Ti", "quadrupole_coupling_size_MHz": 1.43, "highest_NQR_line_MHz": 0.306}, "Pt1": {"Vzz_1e21_V_per_m2": -11.0, "asymmetry": 0.0, "Vzz_axis": "along c"}, "Pt2": {"Vzz_1e21_V_per_m2": 11.1, "asymmetry": 0.0, "Vzz_axis": "along c"}}}, "structure": {"cell": {"a": 2.86, "c": 11.32}, "sites": [["Mg", "1a", 0, 0, 0], ["Ti", "2g", 0, 0, 0.3305], ["Pt", "1d", 0.5, 0.5, 0.5], ["Pt", "2h", 0.5, 0.5, 0.1685]], "relaxed_in": "r²SCAN", "starting_structure": "a calculated one from the Alexandria database"}, "ground_state": {"method": "r²SCAN", "program": "dft", "energy_above_hull_meV_per_atom": 10, "magnetic_order": "antiferromagnetic"}, "notes_on_the_results": {"notes": ["By Löwdin's projections in the DFT code, Pt1's d orbitals hold 8.91 electrons, and dxy + dx²−y² − (dxz + dyz)/2 − dz² is −0.01, with z along the axis of Vzz; Pt2's d orbitals hold 9.12 electrons, and dxy + dx²−y² − (dxz + dyz)/2 − dz² is −0.07, with z along the axis of Vzz. These counts move charge from anions to cations, so they compare only between sites with like neighbours, and to about 0.03 electron. A positive imbalance makes Vzz more positive, but uneven p orbitals, which aren't counted, often outweigh it.", "The gradient at Pt1 and Pt2 is what is left of large parts that cancel.", "At Mg and Ti, a coarser mesh of k-points may change the gradient by up to a quarter, or by 0.04 × 10²¹ V/m² where it is small.", "We haven't compared a gradient at Pt1 and Pt2 with measurement, so the known error doesn't cover it."]}, "run_times": {"this_property": ["r²SCAN single point with electric field gradients (6 atoms, 3,920 k-points, spin-polarised): 4.7 min on 4 vCPUs (Intel Xeon).", "r²SCAN single point with electric field gradients on a coarser k-mesh as a check (6 atoms, 1,936 k-points, spin-polarised): 1.9 min on 4 vCPUs (Intel Xeon).", "r²SCAN single point (6 atoms, 864 k-points, spin-polarised): 66 s on 4 vCPUs (AMD EPYC).", "Together these used 30 vCPU-minutes."]}}